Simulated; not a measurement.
{"formula": "La3Pd2Ag4", "space_group": "C2/m", "property": "orbital make-up of the electronic states", "method": {"name": "r²SCAN, with Löwdin's projections of the states", "program": "our DFT code", "known_error": "In our tests on 61 crystals, our DFT code and VASP agreed within 0.05 eV on a centre and 1 point on a share nine times in ten, but another choice of orbitals often changes a share by 10 to 60% of itself, and typically moves a centre by 0.1 eV, or by 0.3 for an early metal's d and 0.7 for a metal's p."}, "notes": ["Our DFT code projects the states on free atoms' orbitals, made orthogonal by Löwdin's method, and our own script averages over energy, so counts and shares are approximate.", "A shell's centre is the mean energy of the middle 80% of its filled states, over all its element's atoms, and its marks are the means around their 10% and 90% points. Its count includes its share of the bonds, so a formally empty shell has one too.", "Energies are from the Fermi level, and states are counted down to −12 eV, or −17 for La 5d. A shell may have gaps between its marks, so its centre is a mean and needn't be a level. Weight in a distant band can pull a mark far out, and the centre too.", "Densities of states are of both spins, and are converged to about 5%, except beside narrow peaks and in dips. Those at the Fermi level are averaged over about 0.1 eV, so beside a steep edge they take in its tail.", "The rest of the states lies in shells that aren't named, such as most elements' outer s, or in no orbital, as between the atoms. Most metals' empty p shells aren't projected on, so their neighbours' counts and shares take in part of that weight.", "The d shell of La is wide enough to take in part of the neighbours' states, so its weight in the filled states and at the Fermi level can be too high.", "The f shell of La is empty in the free atom, so its count is mixed in from other states, and its weight in the filled states and at the Fermi level depends much on the projection."], "structure": {"cell": {"a": 11.643, "b": 4.431, "c": 9.279, "beta": 116.13}, "sites": [["La", "2a", 0, 0, 0], ["La", "4i", 0.3154, 0, 0.3614], ["Pd", "4i", 0.3917, 0, 0.7332], ["Ag", "4i", 0.0149, 0, 0.3579], ["Ag", "4i", 0.2646, 0, 0.924]], "relaxed_in": "r²SCAN", "starting_structure": "a calculated one from the Alexandria database"}, "values": {"filled_shells": {"La 5d": {"electrons_per_atom": 2.2, "centre_eV": -2.27, "lower_mark_eV": -5.2, "upper_mark_eV": -0.3}, "La 4f": {"electrons_per_atom": 0.2, "centre_eV": -2.24, "lower_mark_eV": -5.2, "upper_mark_eV": -0.2}, "Pd 4d": {"electrons_per_atom": 9.3, "centre_eV": -3.05, "lower_mark_eV": -4.5, "upper_mark_eV": -2.4}, "Ag 4d": {"electrons_per_atom": 9.8, "centre_eV": -5.13, "lower_mark_eV": -5.8, "upper_mark_eV": -3.9}}, "states_at_the_fermi_level_per_eV_per_atom": 0.63, "mean_states_per_eV_per_atom_in_ranges_from_the_fermi_level": {"−1.5 to 0 eV": 0.38, "−0.3 to 0 eV": 0.5, "0 to 0.3 eV": 0.71, "0 to 1.5 eV": 0.94}, "shares_at_the_fermi_level_percent": {"La 5d": 58, "La 4f": 6, "Pd 4d": 4, "Ag 4d": 3, "the rest": 29}, "states_at_the_fermi_level_per_eV_per_atom_of_its_element": {"La 5d": 1.1, "La 4f": 0.11, "Pd 4d": 0.12, "Ag 4d": 0.036}}, "ground_state": {"method": "r²SCAN", "program": "our DFT code", "energy_above_hull_meV_per_atom": 39, "magnetic_order": "none"}, "notes_on_the_results": {"notes": ["Within 1.5 eV of the Fermi level the density of states, per eV and atom and averaged over about 0.1 eV, is highest (1.37) at +1.10 eV. Within 1.5 eV of the Fermi level it is lowest (0.33) at −0.85 eV."]}, "run_times": {"this_property": ["Our DFT code, r²SCAN single point with density of states (9 atoms, 9×9×9 k-mesh, 17×17×17 k-mesh for the density of states): 1.9 min on 16 vCPUs (AMD EPYC)."]}}